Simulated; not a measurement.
{"formula": "La2FeCo2", "space_group": "Immm", "property": "relaxed structure and formation energy", "method": {"name": "r²SCAN", "program": "dft", "known_error": "On magnetic metals in our tests, it missed measured formation enthalpies by 0.08 eV per atom and volumes by 2% on average. Its competing phases and elements may have used any of our builds. Put on one zero, their energies agreed within 0.13 meV per atom in nine of ten, but about one magnetic run in fifty ended in another state."}, "notes": ["A learned potential took the relaxation's first steps, and DFT finished it. No distortion of lower symmetry was looked for, except any that an order of spins or orbitals brings, so the crystal may be unstable against one.", "The hull is built from a list of measured and predicted phases of these elements, in the same method. Most of those were relaxed by a learned potential and then loosely by DFT, which in a few left the potential's cell as it was.", "In our tests the cohesive energies of 22 transition metals missed by 0.4 eV per atom on average, and a compound carries its elements' errors in proportion.", "The states at the Fermi level are averaged over about 0.1 eV.", "Our list of phases has no other structure of this formula, so none was compared.", "r²SCAN puts the magnetic metals Cr, Fe and Co too low in energy beside many of their compounds, so one that has been made can seem unstable, most of all where that element is among its competing phases. In our tests, the formation energies of CoSb, Co₂P, Zr₂Co, HfCo₂, FeGe, FeSi and Cr₃Si lay about 0.1 to 0.2 eV per atom above measured ones, but those of Pt's alloys with Cr or Fe (CrPt₃, FePt, FePt₃ and Fe₃Pt) lay about as far below.", "r²SCAN can give a metal moments that are too large, or that the real one lacks, and can choose the wrong order."], "caution": "Some of these results are doubtful; see the notes after them.", "values": {"formation_energy_eV_per_atom": 0.08, "energy_above_hull_meV_per_atom": 202, "cohesive_energy_eV_per_atom": 4.32, "band_gap_eV": 0.0, "states_at_fermi_level_per_eV_per_atom": 0.8, "unenhanced_sommerfeld_coefficient_mJ_per_K2_per_mol_of_atoms": 1.87, "density_g_per_cm3": 7.43, "volume_Å3_per_atom": 20.18, "magnetic_order": "antiferromagnetic", "kind_of_order_is_decided_in_this_method": true, "net_moment_μB_per_formula_unit": 0.0, "dimensions_of_bonding": 3, "is_polar": false, "nearest_neighbours_Å": {"Fe–Co": 2.38, "La–Co": 3.03}, "neighbours": {"La": "6 Co (4 at 3.03 and 2 at 3.07 Å), 4 Fe (2 at 3.35 and 2 at 3.39 Å) and 7 La (1 at 3.55, 4 at 3.60 and 2 at 3.87 Å)", "Fe": "4 Co at 2.38 Å and 8 La (4 at 3.35 and 4 at 3.39 Å)", "Co": "2 Fe at 2.38 Å (109° apart), 2 Co at 2.77 and 3.00 Å and 6 La (4 at 3.03 and 2 at 3.07 Å)"}, "shortest_distances_of_other_pairs_Å": {"Fe–Fe": 3.87}, "lowest_mixture_of_other_formulas": [{"formula": "FeCo", "space_group": "Pm-3m", "share_of_atoms": 0.4, "formation_energy_eV_per_atom": -0.219, "structure_is_from": "the Materials Project"}, {"formula": "La4Co", "space_group": "I4_1/amd", "share_of_atoms": 0.333, "formation_energy_eV_per_atom": -0.05, "structure_is_from": "Alexandria"}, {"formula": "LaCo", "space_group": "P6_3/mmc", "share_of_atoms": 0.267, "formation_energy_eV_per_atom": -0.07, "structure_is_from": "our own calculations"}], "energy_above_that_mixture_meV_per_atom": 202}, "structure": {"cell": {"a": 3.873, "b": 5.769, "c": 9.031}, "sites": [["La", "4i", 0, 0, 0.3033], ["Fe", "2b", 0, 0.5, 0.5], ["Co", "4g", 0, 0.2403, 0]], "relaxed_in": "r²SCAN", "before_relaxation": {"source": "a calculated one from the Alexandria database", "space_group": "Immm", "cell": {"a": 3.995, "b": 5.548, "c": 8.82}, "sites": [["La", "4i", 0, 0, 0.3072], ["Fe", "2b", 0, 0.5, 0.5], ["Co", "4g", 0, 0.234, 0]]}}, "notes_on_the_results": {"notes": ["The formation energy is relative to double hcp La, ferromagnetic bcc Fe and ferromagnetic fcc Co (lower in r²SCAN than its usual form).", "In its magnetic order, a distortion strains the crystal by up to 1.7% and shifts atoms by up to 0.01 Å, which is averaged out in the structure that is given."]}, "run_times": {"relaxation_and_ground_state": ["The learned potential PET-OMat, first guess at the structure, which DFT may not use (5 atoms): 8 s on 4 vCPUs (AMD EPYC).", "r²SCAN single point, 7 runs (5 atoms): from 12 s (96 k-points, spin-polarised) to 39 s (864 k-points, spin-polarised) on 4 vCPUs (AMD EPYC), summing to 2.6 min.", "r²SCAN single point, 10 runs (10 atoms, spin-polarised): from 10 s (270 k-points, light settings) to 27 s (480 k-points) on 16 vCPUs (AMD EPYC), summing to 2.6 min.", "r²SCAN relaxation, 4 runs (spin-polarised): from 13 s (5 atoms, 540 k-points, 5 steps) to 88 s (10 atoms, 245 k-points, 12 steps) on 16 vCPUs (AMD EPYC), summing to 2.4 min.", "r²SCAN single point with band energies (10 atoms, 480 k-points, bands at 315 k-points, spin-polarised): 43 s on 16 vCPUs (AMD EPYC).", "Together these used 1.7 vCPU-hours."]}}